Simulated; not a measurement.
{"material": "Sr3Ge2N2", "space_group": "P2_1/m (11)", "method": "Plane-wave PAW DFT in our DFT code, on a perfect, fully ordered crystal, which may really be disordered, or stable only at another pressure or temperature. The main method, r²SCAN, relaxed it at 0 K within its space group, and searched its primitive cell for a lower electronic or magnetic state. Its Fermi surface is in r²SCAN, PBEsol, LAK (the meta-GGA of Lebeda, Aschebrock and Kümmel), HSE06 and r²SCAN with spin–orbit coupling, all from that structure and any moments, with no further search. Spin–orbit coupling is left out unless it's named. The interpolated bands were cut into sheets at a row of energies, for a thermal mean at 295 K, and Chambers's formula was summed over the electrons' semiclassical orbits on them, without magnetic breakdown. Except in any section on phonons, the scattering isn't calculated. Every state is assumed to have either the same mean free path λ or the same relaxation time, whose size then cancels from the weak-field Hall coefficient. The Hall tensors for assumed scattering in r²SCAN, PBEsol, LAK, HSE06 and r²SCAN with spin–orbit coupling, at 295 and 0 K, and any bands' parts of them, come instead from further runs, in which our own code summed the weak-field limit of Chambers's formula over the sheets' triangles, with no orbits. Those sheets were cut at the usual accuracy.", "definitions": "The Hall tensor R is that of E = (R B) × J, and is negative for electrons. Its mean is a third of its trace. The Hall density is 1/|eR|, from that mean, and counts the carriers only for a single round pocket. ρλ is the resistivity times an equal path, and its mean is that of the mean conductivity. The Hall mobility is the size of the mean R over the mean resistivity, so in an anisotropic metal it mixes directions. It's left out where the anisotropy is extreme, or puts it above the mobility for every choice of axes. The ballistic conductance is per area of the named plane. x lies along a, y in the plane of a and b, and z at right angles to both.", "tests": "Our tests, as shares of a Hall tensor's largest component (or of 0.5e-10 m³/C, if that is more), for assumed scattering: in the main method, finer meshes and sheets moved about 4,000 metals' tensors at 0 K by a median 0.3%, about one in 100 by over 10%, and the worst by 56%. Our own sum over the triangles stands in for the orbits where the usual sheets failed, where ρλ differs over tenfold between directions, or where the tensors at 0 and 295 K lie very far apart. In PBEsol, VASP with BoltzTraP2 repeated 131 cells of up to 8 atoms within a median 2.5% for equal paths and 5% for equal times, though a tenth were over about 20% off, and the worst 73%. The finer settings moved the mean transverse magnetoresistance at 100 T nm by a median 0.3% of itself and up to 20%, where it's over 0.001%. HSE06's k-mesh is twice as coarse as the others', and neither it nor the phonons' meshes were tested.", "lab_check": "Our Hall coefficients missed their lab check, which was fixed beforehand for equal paths. In 15 nonmagnetic compounds at room temperature, two of them silicides and none an aluminide, the main method's differed from the measured ones by a median 59%, with one sign wrong, and 5 of 14 elements' signs were wrong too. For equal times the compounds' differed by 57%, with no sign wrong. With the phonons' own scattering they differed by 39%, with no sign wrong, in the 14 that gave a value. Most of the measurements are of films or were read off figures, and three doubtful ones were left out. Other studies of three of our worst misses, which we looked for only afterwards, differ from those used by up to tenfold and lie nearer to ours, so these figures may overstate our errors up to twofold.", "doubts": ["Some of these results are doubtful; see the notes after them."], "with_the_phonons'_scattering": "Its phonons weren't calculated, so its stability is unchecked too.", "Hall_coefficient_at_295_K_for_assumed_scattering_1e-10_m3_C": {"r²SCAN": {"equal_mean_free_paths": {"xx": -0.038, "xz": -0.014, "yy": 6.7, "zx": -0.019, "zz": -0.032, "mean": 2.21}, "equal_relaxation_times": {"xx": -3.71, "xz": -0.737, "yy": 16.5, "zx": -0.749, "zz": -3.04, "mean": 3.25}}, "PBEsol": {"equal_mean_free_paths": {"xx": -0.042, "xz": -0.016, "yy": 5.56, "zx": -0.013, "zz": -0.021, "mean": 1.83}, "equal_relaxation_times": {"xx": -4.75, "xz": -0.583, "yy": 17.3, "zx": -0.102, "zz": -3.04, "mean": 3.18}}, "LAK": {"equal_mean_free_paths": {"xx": -0.051, "xz": -0.014, "yy": 9.46, "zx": -0.021, "zz": -0.056, "mean": 3.12}, "equal_relaxation_times": {"xx": -3.41, "xz": -0.93, "yy": 18.4, "zx": -1.15, "zz": -3.04, "mean": 4.0}}, "HSE06": {"equal_mean_free_paths": {"xx": -0.007, "xz": -0.018, "yy": 1.54, "zx": -0.025, "zz": 0.008, "mean": 0.513}, "equal_relaxation_times": {"xx": -2.84, "xz": -0.704, "yy": 8.48, "zx": -0.842, "zz": -2.27, "mean": 1.12}}, "r²SCAN with spin–orbit coupling": {"equal_mean_free_paths": {"xx": -0.038, "xz": -0.013, "yy": 6.68, "zx": -0.017, "zz": -0.032, "mean": 2.2}, "equal_relaxation_times": {"xx": -3.68, "xz": -0.716, "yy": 16.5, "zx": -0.719, "zz": -2.99, "mean": 3.27}}}, "its_mean_for_equal_paths": {"sign": "All 5 methods with a value have it positive, though they share that assumption.", "range_across_methods_1e-10_m3_C": 2.61, "as_percent_of_their_mean_size": 130.0}, "from_that_mean": {"r²SCAN": {"sign": "as of holes", "Hall_density_1e22_per_cm3": 2.82, "Hall_density_per_atom": 0.631}, "PBEsol": {"sign": "as of holes", "Hall_density_1e22_per_cm3": 3.41, "Hall_density_per_atom": 0.761}, "LAK": {"sign": "as of holes", "Hall_density_1e22_per_cm3": 2.0, "Hall_density_per_atom": 0.447}, "HSE06": {"sign": "as of holes", "Hall_density_1e22_per_cm3": 12.2, "Hall_density_per_atom": 2.72}, "r²SCAN with spin–orbit coupling": {"sign": "as of holes", "Hall_density_1e22_per_cm3": 2.83, "Hall_density_per_atom": 0.633}}, "by_band_in_r²SCAN_for_equal_paths": {"about": "The bands near the Fermi level, upwards in energy, but for those with next to no part. Two that a screw axis sticks together on a face of the zone count as one.", "bands": [{"percent_of_the_conductivity": 32.9, "part_of_the_mean_Hall_coefficient_1e-10_m3_C": -2.58}, {"percent_of_the_conductivity": 67.1, "part_of_the_mean_Hall_coefficient_1e-10_m3_C": 4.8}]}, "magnetoresistance": {"about": "The rise of the resistivity in a field, in % and to no finer than 0.001, for equal paths. It depends only on the field times the path. A mean is over fields and currents along x, y and z. These values have no lab check.", "transverse_mean": {"r²SCAN": {"100 T nm": 1.3, "1000 T nm": 70.0}, "PBEsol": {"100 T nm": 1.4, "1000 T nm": 71.0}, "LAK": {"100 T nm": 1.3, "1000 T nm": 70.0}, "HSE06": {"100 T nm": 1.3, "1000 T nm": 68.0}, "r²SCAN with spin–orbit coupling": {"100 T nm": 1.2, "1000 T nm": 70.0}}, "longitudinal_mean": {"r²SCAN": {"100 T nm": 1.1, "1000 T nm": 53.0}, "PBEsol": {"100 T nm": 1.1, "1000 T nm": 46.0}, "LAK": {"100 T nm": 1.1, "1000 T nm": 58.0}, "HSE06": {"100 T nm": 1.1, "1000 T nm": 54.0}, "r²SCAN with spin–orbit coupling": {"100 T nm": 1.0, "1000 T nm": 53.0}}, "in_r²SCAN_at_100_T_nm": {"field along x": {"current along x": 1.9, "current along y": 0.001, "current along z": 3.4}, "field along y": {"current along x": 0.49, "current along y": 0.0, "current along z": 0.39}, "field along z": {"current along x": 3.4, "current along y": 0.001, "current along z": 1.4}}}, "Fermi_surface": {"r²SCAN": {"rho_lambda_1e-16_ohm_m2": {"xx": 976.0, "xz": 195.0, "yy": 17.7, "zx": 195.0, "zz": 782.0, "mean": 50.9}, "mean_speed_1e5_m_s": 5.47, "ballistic_conductance_1e15_S_m2": {"(001)": 0.036, "(100)": 0.0292, "(010)": 0.289, "(110)": 0.262, "(101)": 0.0307, "(011)": 0.265, "(111)": 0.231}}, "PBEsol": {"rho_lambda_1e-16_ohm_m2": {"xx": 803.0, "xz": 226.0, "yy": 17.8, "zx": 226.0, "zz": 720.0, "mean": 50.7}, "mean_speed_1e5_m_s": 5.1, "ballistic_conductance_1e15_S_m2": {"(001)": 0.0381, "(100)": 0.0325, "(010)": 0.289, "(110)": 0.262, "(101)": 0.032, "(011)": 0.265, "(111)": 0.231}}, "LAK": {"rho_lambda_1e-16_ohm_m2": {"xx": 1020.0, "xz": 135.0, "yy": 17.7, "zx": 135.0, "zz": 788.0, "mean": 50.9}, "mean_speed_1e5_m_s": 5.52, "ballistic_conductance_1e15_S_m2": {"(001)": 0.0352, "(100)": 0.0287, "(010)": 0.289, "(110)": 0.262, "(101)": 0.0308, "(011)": 0.265, "(111)": 0.231}}, "HSE06": {"rho_lambda_1e-16_ohm_m2": {"xx": 1120.0, "xz": 212.0, "yy": 17.7, "zx": 212.0, "zz": 801.0, "mean": 51.0}, "mean_speed_1e5_m_s": 6.39, "ballistic_conductance_1e15_S_m2": {"(001)": 0.0361, "(100)": 0.0269, "(010)": 0.289, "(110)": 0.262, "(101)": 0.0299, "(011)": 0.265, "(111)": 0.231}}, "r²SCAN with spin–orbit coupling": {"rho_lambda_1e-16_ohm_m2": {"xx": 984.0, "xz": 196.0, "yy": 17.7, "zx": 196.0, "zz": 790.0, "mean": 50.9}, "mean_speed_1e5_m_s": 5.47, "ballistic_conductance_1e15_S_m2": {"(001)": 0.0358, "(100)": 0.0291, "(010)": 0.289, "(110)": 0.262, "(101)": 0.0305, "(011)": 0.265, "(111)": 0.231}}}, "at_0_K": {"Hall_coefficient_1e-10_m3_C": {"r²SCAN": {"equal_mean_free_paths": {"xx": -0.039, "xz": -0.014, "yy": 6.75, "zx": -0.019, "zz": -0.032, "mean": 2.23}, "equal_relaxation_times": {"xx": -3.76, "xz": -0.722, "yy": 16.4, "zx": -0.718, "zz": -3.05, "mean": 3.21}}, "PBEsol": {"equal_mean_free_paths": {"xx": -0.044, "xz": -0.015, "yy": 5.74, "zx": -0.01, "zz": -0.021, "mean": 1.89}, "equal_relaxation_times": {"xx": -4.81, "xz": -0.565, "yy": 17.3, "zx": -0.061, "zz": -3.04, "mean": 3.16}}, "LAK": {"equal_mean_free_paths": {"xx": -0.051, "xz": -0.013, "yy": 9.48, "zx": -0.02, "zz": -0.056, "mean": 3.12}, "equal_relaxation_times": {"xx": -3.46, "xz": -0.917, "yy": 18.4, "zx": -1.12, "zz": -3.06, "mean": 3.97}}, "HSE06": {"equal_mean_free_paths": {"xx": -0.008, "xz": -0.018, "yy": 1.62, "zx": -0.025, "zz": 0.007, "mean": 0.541}, "equal_relaxation_times": {"xx": -2.87, "xz": -0.694, "yy": 8.5, "zx": -0.822, "zz": -2.27, "mean": 1.12}}, "r²SCAN with spin–orbit coupling": {"equal_mean_free_paths": {"xx": -0.038, "xz": -0.012, "yy": 6.75, "zx": -0.017, "zz": -0.033, "mean": 2.23}, "equal_relaxation_times": {"xx": -3.72, "xz": -0.701, "yy": 16.5, "zx": -0.689, "zz": -3.0, "mean": 3.25}}}, "largest_change_of_a_component_with_finer_meshes_and_sheets_in_r²SCAN": {"equal_mean_free_paths": {"1e-10_m3_C": 0.16, "percent_of_the_largest_component": 2.3}, "equal_relaxation_times": {"1e-10_m3_C": 0.22, "percent_of_the_largest_component": 1.4}}}, "copper_calculated_likewise": {"Hall_coefficient_at_295_K_1e-10_m3_C": {"with_the_phonons'_scattering": {"r²SCAN": -0.399, "PBEsol": -0.389, "RPBE": -0.477}, "equal_mean_free_paths": {"r²SCAN": -0.357, "PBEsol": -0.358, "LAK": -0.35, "HSE06": -0.375}, "equal_relaxation_times": {"r²SCAN": -0.452, "PBEsol": -0.453, "LAK": -0.444, "HSE06": -0.472}}, "transverse_magnetoresistance_at_100_T_nm_percent": {"r²SCAN": 0.027, "PBEsol": 0.027, "LAK": 0.027, "HSE06": 0.028}}, "structure_in_r²SCAN": {"conventional_cell": {"lengths_A": [9.0471, 3.8828, 9.6371], "angles_deg": [90.0, 112.49, 90.0]}, "primitive_vectors_A": [[9.0471, 0.0, 0.0], [0.0, 3.8828, 0.0], [-3.6857, 0.0, 8.9045]], "fractional_sites": [["Sr", 0.0197, 0.25, 0.1701], ["Sr", 0.9803, 0.75, 0.8299], ["Sr", 0.6192, 0.25, 0.854], ["Sr", 0.3808, 0.75, 0.146], ["Sr", 0.817, 0.25, 0.4433], ["Sr", 0.183, 0.75, 0.5567], ["Ge", 0.2568, 0.25, 0.8483], ["Ge", 0.7432, 0.75, 0.1517], ["Ge", 0.4157, 0.25, 0.4438], ["Ge", 0.5843, 0.75, 0.5562], ["N", 0.0694, 0.25, 0.674], ["N", 0.9306, 0.75, 0.326], ["N", 0.1842, 0.25, 0.0068], ["N", 0.8158, 0.75, 0.9932]]}, "notes_on_the_results": {"doubts": ["In HSE06 the program warned of a possible lower state, with a gap or unpaired spins, though true metals can get that warning too. None was searched for.", "In r²SCAN its ρλ differs 62-fold between directions, so a polycrystal's Hall coefficient can lie far from this mean.", "In r²SCAN, PBEsol, LAK, HSE06 and r²SCAN with spin–orbit coupling it conducts so poorly in some direction that the Hall components with the current or the Hall voltage along it, and so their mean, may be numerically unsure."]}, "run_times": ["r²SCAN relaxation of the crystal, with a search for lower electronic states, in our DFT code (14 atoms): 345 s on 32 vCPUs (AMD EPYC).", "r²SCAN Fermi sheets at 295 K, with their orbits in a magnetic field, in our DFT code (14 atoms): 98 s on 16 vCPUs (Intel Xeon).", "r²SCAN Fermi sheets at 0 K, with their orbits in a magnetic field, in our DFT code, 2 runs (14 atoms): 125 to 245 s each on 16 vCPUs (Intel Xeon).", "PBEsol Fermi sheets at 295 K, with their orbits in a magnetic field, in our DFT code (14 atoms): 74 s on 16 vCPUs (Intel Xeon).", "PBEsol Fermi sheets at 0 K, with their orbits in a magnetic field, in our DFT code (14 atoms): 184 s on 16 vCPUs (Intel Xeon).", "LAK Fermi sheets at 295 K, with their orbits in a magnetic field, in our DFT code (14 atoms): 189 s on 16 vCPUs (Intel Xeon).", "LAK Fermi sheets at 0 K, with their orbits in a magnetic field, in our DFT code (14 atoms): 181 s on 16 vCPUs (Intel Xeon).", "HSE06 Fermi sheets at 295 K, with their orbits in a magnetic field, in our DFT code (14 atoms): 355 s on 16 vCPUs (Intel Xeon).", "HSE06 Fermi sheets at 0 K, with their orbits in a magnetic field, in our DFT code (14 atoms): 589 s on 16 vCPUs (Intel Xeon).", "r²SCAN with spin–orbit coupling Fermi sheets at 295 K, with their orbits in a magnetic field, in our DFT code (14 atoms): 236 s on 16 vCPUs (AMD EPYC).", "r²SCAN with spin–orbit coupling Fermi sheets at 0 K, with their orbits in a magnetic field, in our DFT code (14 atoms): 272 s on 16 vCPUs (AMD EPYC).", "r²SCAN Fermi sheets at 295 K, for the sum over their triangles, in our DFT code (14 atoms): 331 s on 16 vCPUs (Intel Xeon).", "PBEsol Fermi sheets at 295 K, for the sum over their triangles, in our DFT code (14 atoms): 290 s on 16 vCPUs (Intel Xeon).", "LAK Fermi sheets at 295 K, for the sum over their triangles, in our DFT code (14 atoms): 111 s on 16 vCPUs (AMD EPYC).", "HSE06 Fermi sheets at 295 K, for the sum over their triangles, in our DFT code (14 atoms): 988 s on 16 vCPUs (Intel Xeon).", "r²SCAN with spin–orbit coupling Fermi sheets at 295 K, for the sum over their triangles, in our DFT code (14 atoms): 762 s on 16 vCPUs (Intel Xeon).", "r²SCAN Fermi sheets at 0 K, for the sum over their triangles, in our DFT code (14 atoms): 277 s on 16 vCPUs (Intel Xeon)."]}